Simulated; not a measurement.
{"formula": "NaLiZnF4", "space_group": "Cmcm", "property": "electric field gradients and quadrupole couplings", "method": {"name": "r²SCAN", "program": "dft", "known_error": "In our tests on 74 crystals, 83 quadrupole couplings of various elements lay typically 10% from the measured ones, and within 25% four times in five, though small ones can be far off."}, "notes": ["The gradients are for atoms at rest. Vzz is the tensor's principal value of largest size. A coupling is the size of eQVzz/h, for the isotope's tabulated quadrupole moment Q (Stone, IAEA, INDC(NDS)-0833, 2021). A site's number counts its element's sites in the structure's order.", "The remaining notes are on the crystal's structure and ground state.", "The gap of a halide in r²SCAN is typically 25 to 35% too narrow, by our tests."], "structure": {"cell": {"a": 5.956, "b": 9.181, "c": 6.37}, "sites": [["Na", "4a", 0, 0, 0], ["Li", "4c", 0, 0.3503, 0.25], ["Zn", "4c", 0, 0.6499, 0.25], ["F", "8f", 0, 0.2466, 0.0046], ["F", "8g", 0.2265, 0.4974, 0.25]], "relaxed_in": "r²SCAN", "starting_structure": "a calculated one from the Alexandria database"}, "values": {"sites": {"Na": {"Vzz_1e21_V_per_m2": 0.36, "asymmetry": 0.18, "Vzz_axis": "along c", "isotope": "23Na", "quadrupole_coupling_size_MHz": 0.9, "highest_NQR_line_MHz": 0.452}, "Li": {"Vzz_1e21_V_per_m2": -0.085, "asymmetry": 0.68, "isotope": "7Li", "quadrupole_coupling_size_MHz": 0.082, "highest_NQR_line_MHz": 0.044}, "Zn": {"Vzz_1e21_V_per_m2": 4.96, "asymmetry": 0.36, "isotope": "67Zn", "quadrupole_coupling_size_MHz": 14.6, "highest_NQR_line_MHz": 4.28}, "F1": {"Vzz_1e21_V_per_m2": 8.56, "asymmetry": 0.31}, "F2": {"Vzz_1e21_V_per_m2": 6.21, "asymmetry": 0.27}}}, "ground_state": {"method": "r²SCAN", "program": "dft", "energy_above_hull_meV_per_atom": 80, "magnetic_order": "none"}, "run_times": {"this_property": ["r²SCAN single point with electric field gradients (14 atoms, 240 k-points): 12 s on 4 vCPUs (Intel Xeon)."]}}